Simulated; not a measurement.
{"formula": "SrMgAgGa2", "space_group": "Imm2", "property": "plasma frequency and Fermi velocity", "method": {"name": "r²SCAN", "program": "The DFT code and BoltzTraP2 26.3.1", "known_error": "In our tests on 28 metals, its plasma frequencies missed the measured ones by 13% in the median and were mostly too high, most of all in the magnets Fe and FeSn, at 1.7 and 2.6 times the measured."}, "notes": ["BoltzTraP2 interpolated the bands from 306 irreducible k-points. The sums over the Fermi surface are at 300 K, without spin–orbit coupling. The plasma frequency is Drude's, unscreened. All electrons are taken to have one mean free path λ, which isn't calculated. Correlations that make electrons heavier are left out."], "values": {"plasma_frequency_eV": 5.01, "rms_fermi_velocity_1e5_m_per_s": 7.17, "resistivity_times_mean_free_path_1e-16_ohm_m2": 14.8, "lowest_plasma_frequency_eV": 4.59, "highest_plasma_frequency_eV": 5.49, "resistivity_times_mean_free_path_along_best_axis_1e-16_ohm_m2": 14.0, "resistivity_times_mean_free_path_along_worst_axis_1e-16_ohm_m2": 15.2}, "structure": {"cell": {"a": 4.323, "b": 4.463, "c": 11.646}, "sites": [["Sr", "2a", 0, 0, 0], ["Mg", "2b", 0, 0.5, 0.2545], ["Ag", "2a", 0, 0, 0.6133], ["Ga", "2a", 0, 0, 0.3873], ["Ga", "2b", 0, 0.5, 0.7551]], "relaxed_in": "r²SCAN", "starting_structure": "a calculated one from the Alexandria database"}, "ground_state": {"method": "r²SCAN", "program": "dft", "energy_above_hull_meV_per_atom": 69, "magnetic_order": "none"}, "notes_on_the_results": {"notes": ["The plasma frequency is 5.49 eV along c, 4.91 along b and 4.59 along a, with a root mean square of 5.01. On their own k-mesh, these sums have 0.42 states per eV and atom at the Fermi level.", "The resistivity times λ is 14.0 × 10⁻¹⁶ Ω m² along c, 15.1 along b and 15.2 along a, with a harmonic mean of 14.8."]}, "run_times": {"this_property": ["r²SCAN single point with band energies, 3 runs (5 atoms, 392 k-points): from 22 s (bands at 143 k-points) to 38 s (bands at 320 k-points) on 4 vCPUs (AMD EPYC), summing to 94 s.", "BoltzTraP2, band interpolation and Boltzmann transport, 2 runs (5 atoms, 4 bands): 11 s (306 irreducible k-points) and 12 s (143 irreducible k-points) on 4 vCPUs (AMD EPYC).", "Together these used 7.8 vCPU-minutes."]}}